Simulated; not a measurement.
{"formula": "CaWO4", "space_group": "I4_1/a", "property": "vacancy", "of": {"defect": "Ca vacancy", "charge": 0}, "method": {"name": "r²SCAN supercell, relaxed in a fixed cell", "program": "dft", "known_error": "In 25 pure metals the vacancy's energy was 0.3 eV from the measured one on average and up to 1.1 eV off, and five vacancies other than O's in compounds with a gap were 0.2 to 1.1 eV too low; no alloy or metallic compound was checked, and of magnetic compounds only two oxides, whose O vacancies were 0.3 and 0.9 eV too high."}, "notes": ["It is in a supercell of 60 atoms that repeats every 10.0 Å.", "In the compound the chemical potential of Ca is at most its element's, and wherever it is lower, the vacancy costs less by as much.", "Only the neutral defect was calculated, though in a crystal with a gap a charged one may cost less.", "The values leave out spin–orbit coupling.", "The remaining notes are on the crystal's structure and ground state.", "In a wide-gap oxide of Ti, V, Nb, Ta, Mo or W, the gap in r²SCAN is typically 0 to 15% below the measured edge of absorption, by our tests."], "caution": "Some of these results are doubtful; see the notes after them.", "structure": {"origin_choice": 2, "cell": {"a": 5.243, "c": 11.342}, "sites": [["Ca", "4a", 0, 0.25, 0.125], ["W", "4b", 0, 0.25, 0.625], ["O", "16f", 0.1533, 0.0086, 0.711]], "relaxed_in": "r²SCAN", "starting_structure": "a measured one from the Crystallography Open Database"}, "values": {"formation_energy_with_its_atom_put_in_its_element_eV": 11.7, "element_as": "fcc Ca (space group Fm-3m)", "change_of_net_moment_muB": 0.0}, "ground_state": {"method": "r²SCAN", "program": "dft", "energy_above_hull_meV_per_atom": 0, "magnetic_order": "none"}, "notes_on_the_results": {"notes": ["With no atom moved, it would take 12.62 eV in a run without spin, and perhaps far less with spin.", "Relaxing moves the nearest atoms: 8 O by between 0.15 Å inwards and 0.20 Å outwards. That counts only the distance from the site, and the whole move is up to 1.07 Å. The distances that shorten by 0.4 Å or more, to under 3.6 Å, are 1 O–W from 2.89 to 2.20 Å, 1 O–O from 2.77 to 1.46 Å, 1 O–W from 4.10 to 3.00 Å, 1 Ca–O from 3.81 to 3.32 Å, 1 O–O from 4.12 to 3.09 Å and 1 O–O from 3.75 to 3.30 Å.", "The crystal's gap in r²SCAN is 4.60 eV, and the vacancy leaves 2.0 empty states in it, about 3.0 eV above the valence band, and 6.0 empty states in it, about 4.0 eV above the valence band.", "One Ca lies 6.5 Å away, about as far as the supercell reaches, yet its bond to one O, which is 4.4 Å from the defect, goes from 2.44 to 2.57 Å. So the distortion may be that of the defect and its copies together, and a lone one's may differ. A learned potential (PET-OMat) gave DFT its first guess, and found no other low minimum by pushing the atoms around this vacancy. Four further starting structures for DFT had a new bond between two of the vacancy's anions. One of those gave the lowest form. Also relaxed: the same site from its first guess, 0.31 eV higher (its largest move is O's 0.20 Å); the same site from a starting structure with bonded anions, 0.39 eV higher (its largest move is O's 1.07 Å and its shortest new contact is O–O at 1.45 Å); the same site from a starting structure with bonded anions, 0.55 eV higher (its largest move is O's 0.88 Å, its shortest new contact is O–O at 1.46 Å and its highest filled level lies about 0.3 eV above the valence band); the same site from a starting structure with bonded anions, 1.14 eV higher.", "The remaining notes are on the crystal's structure and ground state.", "An estimate puts this formula's other structure higher. It rests on a stored DFT result in the DFT code's r²SCAN+rVV10, shifted by a fit to the scale of the DFT code's r²SCAN. Only the shift depends on a structure that a learned potential relaxed."]}, "run_times": {"this_property": ["The learned potential PET-OMat, relaxations of a supercell with a vacancy (59 atoms, 1 defect position): 98 s on 16 vCPUs (AMD EPYC).", "r²SCAN relaxation in a fixed cell, 7 runs (2×2×2 k-mesh): from 17 s (59 atoms, 7 steps) to 48 s (59 atoms, 17 steps) on 16 vCPUs (AMD EPYC), summing to 3.9 min.", "r²SCAN single point, 11 runs (59 atoms): from 16 s to 39 s (both of those: 2×2×2 k-mesh, spin-polarised) on 16 vCPUs (AMD EPYC), summing to 5.0 min.", "r²SCAN single point, 3 runs: from 7 s (12 atoms, 40 k-points) to 20 s (59 atoms, 2×2×2 k-mesh) on 4 vCPUs (AMD EPYC), summing to 36 s.", "Together these used 2.9 vCPU-hours.", "Its runs, timed or not, include those on the perfect crystal, but not any shared ones behind its element's energy."]}}